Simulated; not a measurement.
{"formula": "Ni2CoSi", "space_group": "P4/mmm", "property": "plasma frequency and Fermi velocity", "method": {"name": "r²SCAN", "program": "The DFT code and BoltzTraP2 26.3.1", "known_error": "In our tests on 28 metals, its plasma frequencies missed the measured ones by 13% in the median and were mostly too high, most of all in the magnets Fe and FeSn, at 1.7 and 2.6 times the measured."}, "notes": ["BoltzTraP2 interpolated the bands from 330 irreducible k-points. The sums over the Fermi surface are at 300 K, without spin–orbit coupling. The plasma frequency is Drude's, unscreened. All electrons are taken to have one mean free path λ, which isn't calculated. Correlations that make electrons heavier are left out.", "These are the figures of the magnetic order that is given, and can change much with that order.", "The remaining notes are on the crystal's structure and ground state.", "r²SCAN puts the magnetic metals Cr, Fe and Co too low in energy beside many of their compounds, so one that has been made can seem unstable, most of all where that element is among its competing phases.", "r²SCAN can give a metal moments that are too large, or that the real one lacks, and can choose the wrong order."], "structure": {"cell": {"a": 3.437, "c": 3.534}, "sites": [["Ni", "2e", 0, 0.5, 0.5], ["Co", "1a", 0, 0, 0], ["Si", "1c", 0.5, 0.5, 0]], "relaxed_in": "r²SCAN", "starting_structure": "a calculated one from the Alexandria database"}, "values": {"plasma_frequency_eV": 1.46, "rms_fermi_velocity_1e5_m_per_s": 1.67, "resistivity_times_mean_free_path_1e-16_ohm_m2": 46.8, "lowest_plasma_frequency_eV": 0.68, "highest_plasma_frequency_eV": 1.72, "resistivity_times_mean_free_path_along_best_axis_1e-16_ohm_m2": 33.6, "resistivity_times_mean_free_path_along_worst_axis_1e-16_ohm_m2": 221}, "ground_state": {"method": "r²SCAN", "program": "dft", "energy_above_hull_meV_per_atom": 69, "magnetic_order": "antiferromagnetic"}, "notes_on_the_results": {"notes": ["The plasma frequency is 1.72 eV in the ab plane and 0.68 along c, with a root mean square of 1.46. On their own k-mesh, these sums have 0.31 states per eV and atom at the Fermi level.", "The resistivity times λ is 33.6 × 10⁻¹⁶ Ω m² in the ab plane and 221 along c, with a harmonic mean of 46.8."]}, "run_times": {"this_property": ["r²SCAN single point with band energies, 5 runs (16 atoms, 1,350 k-points, spin-polarised): from 54 s (bands at 63 k-points) to 95 s (bands at 330 k-points) on 16 vCPUs (AMD EPYC), summing to 6.2 min.", "BoltzTraP2, band interpolation and Boltzmann transport, 3 runs (16 atoms, 28 bands): from 6 s (63 irreducible k-points) to 9 s (330 irreducible k-points) on 4 vCPUs (AMD EPYC), summing to 22 s.", "Together these used 1.7 vCPU-hours."]}}